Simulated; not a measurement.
{"formula": "Sr2MgSi2O7", "space_group": "P-42_1m", "property": "relaxed structure and ground state", "method": {"name": "r²SCANh", "program": "dft", "in_general": "The crystal is relaxed with density functional theory in a plane-wave PAW code, using r²SCANh, a hybrid of r²SCAN with a tenth of exact exchange, with spin. DFT starts from a learned potential's guess (PET-MAD or PET-OMat) where that lies near the starting structure, and from the starting structure too where the guess goes far. A few collinear magnetic orders are tried wherever a moment survives, and the relaxation keeps the starting symmetry unless such an order lowers it. All this is at 0 K, for perfectly ordered crystals, without zero-point energy, spin–orbit coupling, a Hubbard U or long-range dispersion forces. Here r²SCAN relaxes each crystal first and searches its magnetic orders. r²SCANh then relaxes it again on a coarser k-mesh, and its energy is corrected to the usual mesh by the change that r²SCAN shows between the two. That leaves an error of about 2 meV per atom in an insulator, and up to 20 in a metal. Where both functionals give a crystal no moments and a gap of over 0.15 eV, and r²SCAN shows that the coarser mesh displaces its structure, that is corrected in the same way."}, "values": {"volume_Å3_per_atom": 13.74, "density_g_per_cm3": 3.7, "formation_energy_eV_per_atom": -3.266, "band_gap_eV": 6.14, "least_direct_gap_eV": 6.44, "magnetic_order": "none"}, "structure": {"cell": {"a": 7.996, "c": 5.156}, "sites": [["Sr", "4e", 0.1654, 0.6654, 0.4923], ["Mg", "2a", 0, 0, 0], ["Si", "4e", 0.3612, 0.8612, 0.056], ["O", "2c", 0, 0.5, 0.8377], ["O", "4e", 0.3601, 0.8601, 0.7456], ["O", "8f", 0.0794, 0.1899, 0.8023]], "relaxed_in": "r²SCANh", "starting_structure": "a measured one from the Crystallography Open Database", "before_relaxation": {"space_group": "P-42_1m", "cell": {"a": 8.011, "c": 5.164}, "sites": [["Sr", "4e", 0.1659, 0.6659, 0.4926], ["Mg", "2a", 0, 0, 0], ["Si", "4e", 0.3647, 0.8647, 0.0542], ["O", "2c", 0, 0.5, 0.842], ["O", "4e", 0.3616, 0.8616, 0.7494], ["O", "8f", 0.0788, 0.1947, 0.8111]]}}, "measured": ["Measured at 293 K: a = 8.011 Å and c = 5.164 Å (Endo et al., Inorganic Chemistry, 2010; COD 4317123). The relaxed volume is 0.5% smaller. In the measured cell, the relaxed fractional coordinates put every atom within 0.06 Å of its measured place."], "notes_on_the_results": {"notes": ["Relaxed Sr₂MgSi₂O₇: space group P-42_1m, 24 atoms in the primitive cell, 13.74 Å³ per atom, 3.70 g/cm³", "Neighbours: Sr has 8 O at 2.55 to 2.78 Å. Mg has 4 O at 1.94 Å [MgO₄ tetrahedron, angles 106 to 116°]. Si has 4 O (1 at 1.60, 2 at 1.62 and 1 at 1.66 Å) [SiO₄ tetrahedron, angles 103 to 117°]. O1 has 2 Si at 1.66 Å (141° apart) and 2 Sr at 2.58 Å. O2 has 1 Si at 1.60 Å and 3 Sr (1 at 2.56 and 2 at 2.74 Å). O3 has 1 Si at 1.62 Å, 1 Mg at 1.94 Å and 2 Sr at 2.55 and 2.78 Å. The shortest Mg–Si distance is 3.11 Å, Si–Si 3.14 Å, Sr–Si 3.16 Å, Sr–Sr 3.74 Å and Sr–Mg 3.92 Å.", "Formation energy: −3.266 eV per atom, from fcc Sr (space group Fm-3m, ferromagnetic in the lowest state that our search found in r²SCANh, unlike the real metal; the moments lower it by about 15 meV per atom), hcp Mg (space group P6_3/mmc), Si (space group Fd-3m) and O₂ molecules.", "Magnetism: no moments.", "r²SCAN had relaxed the crystal to 13.81 Å³ per atom.", "Band gap (r²SCANh): 6.14 eV, indirect, from Z to Γ. The least direct gap is 6.44 eV, at Γ. On this structure r²SCAN's gap is 5.29 eV, and its least direct gap is 5.57 eV."]}, "run_times": {"this_calculation": ["r²SCAN single point, 4 runs (24 atoms): from 16 s (8 k-points) to 57 s (175 k-points) on 4 vCPUs (AMD EPYC), summing to 2.1 min.", "r²SCAN relaxation (24 atoms, 24 k-points, 4 steps): 18 s on 4 vCPUs (AMD EPYC).", "r²SCANh relaxation (24 atoms, 8 k-points, 5 steps): 55 s on 16 vCPUs (Intel Xeon).", "r²SCAN single point with band energies (24 atoms, 24 k-points, bands at 39 k-points): 8 s on 16 vCPUs (AMD EPYC).", "r²SCAN single point with band energies (24 atoms, 24 k-points, bands at 13 k-points): 33 s on 4 vCPUs (AMD EPYC).", "r²SCANh single point (24 atoms, 16 k-points): 11 s on 16 vCPUs (AMD EPYC).", "Together these used 31 vCPU-minutes."]}}